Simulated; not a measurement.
{"formula": "CaZn2.5Pt2.5", "space_group": "P6/mmm", "property": "random alloy", "of": {"alloy": "Ca(Zn1-xPtx)5", "x": 0.5}, "method": {"name": "r²SCAN on a special quasirandom cell of 60 atoms, at 0 K and without the entropy of mixing", "program": "The DFT code, and icet 4.0 for the arrangement", "known_error": "We have no test on such alloys, and in our tests on eight alloys of two metals, the mixing energy missed the measured or fitted one by 17 meV per atom on average, and by 48 in Cu–Au."}, "notes": ["Neither end member was found to have moments, and the cell was calculated without spin.", "The distances are means over each shared site's 6 or 8 nearest atoms.", "Zn is spread evenly over 2 kinds of site, though real atoms may prefer one.", "The formation energy is relative to fcc Ca, hcp Zn and fcc Pt."], "values": {"mixing_energy_meV_per_atom": -263.4, "interaction_parameter_eV_per_shared_site": -1.264, "formation_energy_eV_per_atom": -0.691, "density_g_per_cm3": 10.95, "volume_Å3_per_atom": 17.47, "volume_above_vegards_law_percent": -0.6, "mean_nearest_neighbour_distances_Å": {"Zn–Zn": 2.67, "Zn–Pt": 2.6, "Pt–Pt": 2.75}}, "structure": {"cell": {"a": 5.298, "c": 4.313}, "sites": [["Ca", "1a", 0, 0, 0], [{"Zn": 0.5, "Pt": 0.5}, "2c", "1/3", "2/3", 0], [{"Zn": 0.5, "Pt": 0.5}, "3g", 0.5, 0, 0.5]], "relaxed_in": "r²SCAN", "starting_structure": "one between the relaxed CaZn5 and CaPt5, both begun in the structure of CaZn5, which is a calculated one from the Materials Project"}, "ground_state": {"method": "r²SCAN", "program": "dft", "energy_above_hull_meV_per_atom": 85}, "notes_on_the_results": {"notes": ["Among measured and predicted phases the hull is of CaPt2Zn3 (P6/mmm), CaPt2Zn (R-3m) and PtZn (P4/mmm), and lies 348 meV per atom below the end members in this structure, from which the mixing energy is taken.", "The mixing energy takes the end members on their usual meshes, and would be −264.3 meV per atom with them on the cell's own k-points. In our tests on small cells of metals, the k-points left errors of up to 4 meV per atom in the mixing energy.", "The structure is the supercell's average, in CaZn5's symmetry, and the atoms lie up to 0.37 Å from its sites. A learned potential took the relaxation's first steps, and DFT finished it."]}, "run_times": {"this_property": ["r²SCAN single point, 5 runs (6 atoms): from 7 s (441 k-points, light settings) to 11 s (441 k-points, spin-polarised, light settings) on 4 vCPUs (AMD EPYC), summing to 44 s.", "r²SCAN relaxation (6 atoms, 441 k-points, 4 steps): 9 s on 4 vCPUs (AMD EPYC).", "r²SCAN single point with band energies (6 atoms, 640 k-points, bands at 192 k-points): 19 s on 4 vCPUs (AMD EPYC).", "The learned potential PET-MAD, first guess at the structure, which DFT may not use (6 atoms): 7 s on 4 vCPUs (AMD EPYC).", "r²SCAN single point, 8 runs (6 atoms): from 4 s (80 k-points, spin-polarised) to 18 s (960 k-points) on 4 vCPUs (AMD EPYC), summing to 61 s.", "r²SCAN single point (60 atoms, 96 k-points): 2.3 min on 16 vCPUs (AMD EPYC).", "r²SCAN relaxation, 4 runs (6 atoms): from 4 s (150 k-points, 2 steps) to 8 s (891 k-points, 4 steps) on 4 vCPUs (AMD EPYC), summing to 23 s.", "r²SCAN relaxation (60 atoms, 48 k-points, 4 steps): 2.2 min on 16 vCPUs (AMD EPYC).", "r²SCAN single point with band energies (6 atoms, 576 k-points, bands at 166 k-points): 6 s on 4 vCPUs (AMD EPYC).", "The learned potential PET-MAD, relaxations of the shaken end members, with the choice of their supercell (60 atoms): 34 s on 4 vCPUs (AMD EPYC).", "icet and the learned potential PET-MAD, search for a special quasirandom structure, and its relaxation to start DFT from (60 atoms): 39 s on 4 vCPUs (AMD EPYC).", "Together these used 88 vCPU-minutes.", "Its runs, timed or not, include those on its pure end members."]}}